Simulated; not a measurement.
{"formula": "LaAuS2", "space_group": "Pnnm", "property": "dielectric response", "method": {"name": "r²SCAN perturbation theory for the field, and r²SCAN+rVV10 finite displacements for the vibrations, at 0 K", "program": "dft"}, "notes": ["The indices and the reflectance, at normal incidence, hold well below the gap and above the vibrations, and the polarisability is by Clausius and Mossotti's relation. A single permittivity is a mean over directions, and the single index and the reflectance follow from the mean electronic permittivity. The principal indices are listed lowest first, and the birefringence is their spread.", "Tensors have x along a and y in the plane of a and b, and a Born tensor is that of the atom at its site's listed position, with a row for each direction of the field.", "The listed frequencies are harmonic, at Γ and transverse, with each degenerate set given once. Stability away from Γ wasn't calculated.", "The values leave out spin–orbit coupling.", "The remaining notes are on the crystal's structure and ground state.", "The gap in r²SCAN+rVV10 is typically 20 to 30% too narrow, by our tests.", "With spin–orbit coupling a gap in r²SCAN+rVV10 is usually too narrow, so it needn't be nearer the real one than the gap without."], "structure": {"cell": {"a": 6.178, "b": 7.369, "c": 4.428}, "sites": [["La", "2a", 0, 0, 0], ["Au", "2c", 0, 0.5, 0], ["S", "4g", 0.2974, 0.3086, 0]], "relaxed_in": "r²SCAN+rVV10", "starting_structure": "a calculated one from the Alexandria database"}, "values": {"static_permittivity": 26.2, "electronic_permittivity": 6.91, "ionic_permittivity": 19.3, "refractive_index": 2.63, "principal_refractive_indices": [2.502, 2.634, 2.744], "birefringence": 0.242, "reflectance_below_the_gap": 0.201, "electronic_polarisability_Å3_per_formula_unit": 16.0, "static_permittivity_tensor": [[40.1, 0, 0], [0, 23.3, 0], [0, 0, 15.3]], "electronic_permittivity_tensor": [[6.94, 0, 0], [0, 7.53, 0], [0, 0, 6.26]], "born_charges_e": [{"site": "La", "mean": 4.58, "tensor": [[4.17, -0.29, 0], [0.35, 4.84, 0], [0, 0, 4.72]]}, {"site": "Au", "mean": 0.09, "tensor": [[0.34, -0.22, 0], [-0.39, 0.28, 0], [0, 0, -0.36]]}, {"site": "S", "mean": -2.33, "tensor": [[-2.26, -0.59, 0], [-0.54, -2.56, 0], [0, 0, -2.18]]}], "infrared_active_frequencies_cm-1": [32, 44, 49, 55, 57, 101, 121, 194, 225, 234, 321, 334], "permittivity_that_each_adds": [9.8, 2.18, 0.15, 1.11, 1.37, 0.02, 0.0, 1.9, 1.63, 0.98, 0.11, 0.05], "other_optical_frequencies_cm-1": [39, 48, 188, 190, 201, 247, 292, 308, 341], "highest_polar_longitudinal_frequency_cm-1": 341}, "ground_state": {"method": "r²SCAN+rVV10", "program": "dft", "energy_above_hull_meV_per_atom": 59, "magnetic_order": "none"}, "notes_on_the_results": {"notes": ["Of the 19.3 that the ions add to the mean permittivity, 9.80 comes from the vibration at 32 cm⁻¹ (kinetic energy 47% La, 38% Au and 15% S), 2.18 from that at 44 cm⁻¹ (72% Au, 16% S and 12% La) and 1.90 from that at 194 cm⁻¹ (77% S and 21% La). The polar vibrations' mean frequency, weighted by what each adds and taken over inverse squares, is 41 cm⁻¹.", "The lowest optical vibration's kinetic energy is 47% La, 38% Au and 15% S, and the highest one's 100% S.", "The structure's symmetry forbids piezoelectricity.", "The remaining notes are on the crystal's structure and ground state.", "An estimate puts this formula's other structure higher. It rests on a stored DFT result in the DFT code's r²SCAN, shifted by a fit to the scale of the DFT code's r²SCAN+rVV10. Only the shift depends on a structure that a learned potential relaxed."], "on_the_method": {"known_error": "In our tests against measurements, in r²SCAN, electronic permittivities over 5, in transition metals' compounds, were typically 16% too high (12 crystals), and static ones from 20 to 40 were 16% off (20, mostly measured at room temperature)."}}, "run_times": {"this_property": ["r²SCAN+rVV10 finite-difference Γ-point phonons with their ground state (8 atoms, 72 k-points): 34 s on 16 vCPUs (AMD EPYC).", "r²SCAN DFPT permittivity and Born charges with their ground state (8 atoms, 72 k-points, further k-points of its own for the field's response): 18 s on 16 vCPUs (AMD EPYC).", "Together these used 14 vCPU-minutes."]}}